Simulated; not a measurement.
{"formula": "LiFe2Cl6", "space_group": "C2", "property": "magnetic ground state among collinear orders", "method": {"name": "r²SCAN+U+rVV10 (U = 2.5 eV on Fe)", "program": "dft", "known_error": "On oxides and halides with a U in our tests, it told rightly whether a magnet has a net moment or is an antiferromagnet in 158 of 184, missed measured ordered moments by 0.3 μB on average, and gave an order to 10 of 11 that really have none. Its competing phases and elements may have used any of our builds. Put on one zero, their energies agreed within 0.13 meV per atom in nine of ten, but about one magnetic run in fifty ended in another state."}, "notes": ["The moments are spins alone, and a site's is that within a sphere whose radius is about 0.4 of its atom's shortest bond.", "A label such as Fe1 counts that element's sites, in the structure's order.", "In our tests on five chlorides and bromides, the gap in r²SCAN with a U was up to 1.5 eV too narrow.", "With a U, an order of the d orbitals can distort a crystal far more than it really does."], "caution": "Some of these results are doubtful; see the notes after them.", "values": {"magnetic_order": "antiferromagnetic", "kind_of_order_is_decided_in_this_method": false, "net_moment_μB_per_formula_unit": 0.0, "site_moments_μB": {"Fe1": [3.88, -3.88], "Fe2": [3.42, -3.42], "Cl1": [0.04, -0.04], "Cl3": [0.14, -0.14], "Cl4": [0.16, -0.16], "Cl2": [0.05, -0.05], "Cl6": [0.1, -0.1], "Cl5": [0.11, -0.11]}, "list_of_orders": [{"order": "spins opposed in all of the Fe1–Fe2 pairs at 3.72 Å, all at 3.87 Å, all at 4.36 Å and none of the Fe1–Fe1 pairs at 4.67 Å", "energy_meV_per_magnetic_atom": -17.9}, {"order": "the ground state's order (spins opposed in all of the Fe1–Fe2 pairs at 3.72 Å, all at 3.87 Å, none at 4.36 Å and all of the Fe1–Fe1 pairs at 4.67 Å)", "energy_meV_per_magnetic_atom": -17.9}, {"order": "spins opposed in all of the Fe1–Fe2 pairs at 3.72 Å, all at 3.87 Å, none at 4.36 Å and none of the Fe1–Fe1 pairs at 4.67 Å", "energy_meV_per_magnetic_atom": -16.9}, {"order": "parallel spins", "energy_meV_per_magnetic_atom": 0}]}, "structure": {"cell": {"a": 12.239, "b": 11.048, "c": 6.395, "beta": 100.33}, "sites": [["Li", "2a", 0, 0, 0], ["Li", "2b", 0, 0.2004, 0.5], ["Fe", "4c", 0.1934, 0.5137, 0.5541], ["Fe", "4c", 0.2063, 0.7016, 0.0466], ["Cl", "4c", 0.1076, 0.1795, 0.8616], ["Cl", "4c", 0.1183, 0.8541, 0.8618], ["Cl", "4c", 0.1238, 0.0177, 0.3776], ["Cl", "4c", 0.1286, 0.353, 0.3743], ["Cl", "4c", 0.1286, 0.6773, 0.3662], ["Cl", "4c", 0.1311, 0.5202, 0.8625]], "relaxed_in": "r²SCAN+U+rVV10 (U = 2.5 eV on Fe)", "starting_structure": "a calculated one from the Alexandria database"}, "ground_state": {"method": "r²SCAN+U+rVV10", "program": "dft", "energy_above_hull_meV_per_atom": 74}, "notes_on_the_results": {"notes": ["By their coarse meshes of k-points, the list's energies can be several meV off.", "The crystal's relaxation moved far from the starting structure.", "The crystal's relaxation began in space group C2/c with 18 atoms in the primitive cell, and didn't keep that symmetry.", "The magnetic order is undecided, since the lowest states are too close to rank with confidence. One of them has a net moment of 1.0 μB per formula unit, and the values are for another. Spins are opposed in all of the Fe1–Fe2 pairs at 3.75 Å and in all at 3.88 Å. The spins form (110) layers 1.4 to 3.4 Å apart, two up and two down.", "This is the lowest state found from 24 collinear starts. The list's distances and energies, per Fe, are from rougher runs with fewer k-points, on the structure relaxed from parallel spins. With the two compared states relaxed and with the full k-points, this state lies 19.5 meV per Fe below parallel spins. The order that is lowest in the list ends 0.1 meV per Fe above this one. The gap depends on the order: in r²SCAN+U+rVV10 and on the same k-points, another state, with a net moment of 1.0 μB per formula unit, has a gap that is 0.05 eV narrower. The list leaves out further states, from −16.9 up.", "The electrons with a U may settle in several states, and this is the lowest that a search found in this cell. The orbitals with a U have less symmetry than the starting structure, and the atoms were free to follow. A run that starts from free atoms' orbitals, with high parallel spins, ends instead in a metal. That lies 7 meV per atom above the lowest state that a search of the orbitals finds, with both on a starting guess that a learned potential had relaxed and DFT hadn't."]}}